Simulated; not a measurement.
{"formula": "Ca2IrPtN", "space_group": "P4/mmm", "property": "band gap", "method": {"name": "HSE06, without phonons or spin–orbit coupling, but for the values that name the coupling", "program": "dft", "known_error": "In our tests HSE06 closed several narrow gaps, of up to 0.3 eV, and an optical one of 0.75 eV. A zero can also be false where the real crystal has a lower symmetry."}, "notes": ["The calculation keeps the crystal's symmetry, so it could miss a gap that needs orbitals or charges to order, or atoms to pair."], "values": {"band_gap_eV": 0.0, "band_gap_with_spin_orbit_eV": 0.0}, "structure": {"cell": {"a": 5.005, "c": 3.703}, "sites": [["Ca", "2e", 0, 0.5, 0.5], ["Ir", "1a", 0, 0, 0], ["Pt", "1c", 0.5, 0.5, 0], ["N", "1b", 0, 0, 0.5]], "relaxed_in": "r²SCAN", "starting_structure": "a calculated one from the Alexandria database"}, "ground_state": {"method": "r²SCAN", "program": "dft", "energy_above_hull_meV_per_atom": 70, "band_gap_eV": 0.0, "band_gap_with_spin_orbit_eV": 0.0, "magnetic_order": "none"}, "notes_on_the_results": {"notes": ["When HSE06 is made self-consistent with spin–orbit coupling, there is still no gap."]}, "run_times": {"this_property": ["HSE06 single point with band energies (5 atoms, 250 k-points, bands at 7 k-points): 14 s on 16 vCPUs (AMD EPYC).", "HSE06 single point (5 atoms, 250 k-points): 12 s on 16 vCPUs (AMD EPYC).", "r²SCAN+SOC single point with band energies (5 atoms, 300 k-points, with a search for the band edges over many further k-points): 9 s on 16 vCPUs (AMD EPYC).", "HSE06+SOC single point with band energies (5 atoms, 250 k-points, bands at 4 k-points): 93 s on 16 vCPUs (AMD EPYC).", "Together these used 34 vCPU-minutes."]}}